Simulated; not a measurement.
{"formula": "TiAl3C3", "space_group": "P6_3/mmc", "property": "optical response and colour of a metal", "method": {"name": "r²SCAN", "program": "dft", "known_error": "In our tests on 21 metals, its reflectance near 633 nm missed the measured one by 4 percentage points in the median, but by 19 to 28 in copper, TiN and AuAl₂, and in an earlier test by 38 in VN."}, "notes": ["The spectrum is that of independent particles, without local fields or spin–orbit coupling. The free electrons' damping isn't calculated, but taken as 0.1 eV. The transitions between bands are smeared by 0.1 eV, and their lifetimes, which would smooth peaks and dips, are left out.", "A reflectance is a flat surface's at normal incidence, and the colour is that of its mirror reflection in daylight. They and ε are means over polarisations. The film is free-standing and has that mean ε, and the sunlight is AM1.5G. The sphere is far smaller than the wavelength, and a value for a range is a mean over photon energy. The dip is the lowest clear local minimum from 390 to 750 nm, and its place is only rough.", "The lowest plasmon is taken as the first energy at which ε₁ rises through zero with an ε₂ under 2, or under 5 if that zero is sharp. The strongest peak of energy loss can lie far higher."], "values": {"unscreened_plasma_energy_of_free_electrons_eV": 3.74, "least_unscreened_plasma_energy_over_polarisations_eV": 0.65, "polarisation_of_plasmon_and_onset": "across c", "lowest_plasmon_eV": 1.32, "interband_onset_eV": 0.81, "width_of_clear_window_above_plasmon_eV": 0.0, "reflectance_percent": {"450 nm": 26, "550 nm": 28, "633 nm": 32, "650 nm": 32}, "permittivity_at_633_nm": {"ε1": 6.2, "ε2": 6.5}, "dip_in_reflectance": {"wavelength_nm": 490, "reflectance_percent": 25}, "interband_ε2": {"0.5 eV": 0.13, "0.75 eV": 0.62, "1 eV": 1.3, "1.25 eV": 2.3, "1.5 eV": 3.4, "2 eV": 6.1, "3 eV": 4.3, "5 eV": 8.9}, "colour_CIELAB": {"L*": 60, "a*": 4, "b*": 4, "C*": 6}, "sunlight_absorbed_by_an_opaque_piece_percent": 63, "daylight_through_a_10_nm_film_percent": 57, "width_of_hyperbolic_range_eV": 0.9, "absorption_of_a_small_sphere_in_water_um2_per_um3": {"400 to 700 nm": 12, "700 to 1350 nm": 11}, "mean_interband_ε2_from_800_to_2500_nm": 1.6}, "structure": {"cell": {"a": 3.294, "c": 16.275}, "sites": [["Ti", "2a", 0, 0, 0], ["Al", "2c", "1/3", "2/3", 0.25], ["Al", "4f", "1/3", "2/3", 0.6262], ["C", "2d", "1/3", "2/3", 0.75], ["C", "4f", "1/3", "2/3", 0.0837]], "relaxed_in": "r²SCAN", "starting_structure": "a calculated one from the Open Quantum Materials Database"}, "ground_state": {"method": "r²SCAN", "program": "dft", "energy_above_hull_meV_per_atom": 58, "magnetic_order": "none"}, "notes_on_the_results": {"notes": ["The free electrons' plasma energy is 3.74 eV (4.6 across c and 0.6 along c). The plasmon is given for light polarised across c, where the crystal conducts best. With the transitions between bands, the lowest plasmon lies at 1.32 eV, where that polarisation's ε₁ rises through zero and ε₂, with the free electrons' part, is 2.5. With such a loss a zero counts only if its width is under a fifth of its energy, and this one's width is 0.21 eV, which depends on the assumed damping. By axis, the lowest plasmons are: 1.32 eV across c and none under 8 eV (a zero at 0.16 eV is too damped) along c.", "Up to 8 eV, the mean ε₂ of the transitions between bands has local peaks of 6.4 at 1.9 eV, 12 at 4.2 eV and 9.5 at 6.3 eV. For light polarised across c, the ε₂ of the transitions between bands first reaches 1 at 0.81 eV. It is over 1 at the plasmon, so no clear window, in which it would stay under 1, opens there.", "Between 0.5 and 5 eV, a small sphere of it in water absorbs with its most prominent peak at 1.19 eV, where its cross-section for each volume is 30 μm² per μm³ and ε is −3.2 + 2.9i for the polarisation that absorbs most. The sphere's plasmon needs ε₁ near −3.5 and a small ε₂.", "From 0.3 eV, the lowest energy that is looked at, to 1.20 eV the crystal is hyperbolic: ε₁ is negative for one polarisation and positive for another, and in both larger in size than ε₂. The loss matters least at 0.64 eV, where ε is −38 + 8.2i across c and 12 + 0.25i along c. Its upper end is set by the negative ε₁, and just beyond it ε is −2.6 + 2.8i across c."]}, "run_times": {"this_property": ["r²SCAN single point with independent-particle optics (14 atoms, 507 k-points, 61 empty bands): 4.9 min on 4 vCPUs (AMD EPYC)."]}}